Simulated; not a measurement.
{"film": "amorphous In–Ga–Zn oxide (In:Ga:Zn = 1:1:4)", "defect": "an oxygen vacancy", "method": "Plane-wave PAW DFT in VASP 6.6.1, with the potentials In_d, Ga_d_GW, Zn, O and H, at 450 eV, in a periodic amorphous cell of about 72 metal atoms, made self-consistent at the one k-point (¼, ¼, ¼). Each run begins with a rough one in PBEsol, which in a charged cell gives a BRMIX warning, as it starts from neutral atoms. Every run is a single point at a structure that r²SCAN relaxed in our DFT code, in a cell that a learned potential had quenched. A defect's structure is a minimum from a search about one site. It needn't be the lowest there, nor its charge the stable one. The cell has one defect for about 100 O, and a uniform background cancels any charge. Its O are matched to the perfect film's by the least movement, which also names any vacant site, and a distance from the defect is from the nearest of that site and its H. r²SCAN and LAK are meta-GGAs, and HSE06 is a screened hybrid. A quadrupole coupling, as NMR sees it, is C_Q = eQV_zz/h, where V_zz is the largest principal value in size of the electric field gradient at the nucleus, with the atoms at rest and no spin. η is that tensor's asymmetry, from 0 to 1, and near 1 the sign of C_Q means little. Q is 2.85783 for ²H, −25.58 for ¹⁷O, 772 for ¹¹⁵In, 107 for ⁷¹Ga and 122 for ⁶⁷Zn, in mb (Pyykkö, Mol. Phys. 116, 1328, 2018), the last good to 8%. The cores are frozen, so their polarisation is left out. The atoms described are any H, any hydroxyl's O, the nearest metal to any H on metal and, where electrons are trapped, the nearby metal or pair of metals whose spheres gain most s electrons in r²SCAN. Beside an H, those must also match the metals that hold the electrons in our DFT code. If that leaves no O or no metal, the most changed one is added, which is that within 4 Å whose 1s level the defect moves most, up or down. In, Ga and Zn count as bonded to O within 2.65, 2.35 and 2.5 Å, and to H within 2.45, 2.2 and 2.25, and H to O within 1.3.", "film's_making": "The film is modelled by 6 cubic, periodic and stoichiometric cells of 156 atoms, with no surface and no hydrogen of their own. A learned potential cooled each from a melt, at 10 K/ps from 1,900 to 700 K, at no pressure. 2 more of this film's cells were dropped for beginning to crystallise. r²SCAN relaxed the cells to zero pressure, though a cube keeps a shear stress of about 1 GPa, and aged them: it put a vacancy (neutral, and +2) or a proton at each O, or a hydride beside each metal atom, relaxed, undid that and relaxed again, and kept any form that was over 0.04 eV lower with no O–O or metal–metal bond. A wider search can still find lower ones. A sputtered or ALD film isn't made so, and its structure may differ.", "known_errors": "Against PySCF's r²SCAN with all electrons in 11 small molecules, the gradients at In, Ga and Zn were on average 10 to 12% too small with the usual potentials, and 2 to 4% with semicore ones, which free the next s and p shells. With either they were about 4% too small at O, and 3% too large at H. In four cells of amorphous InGaZnO₄, semicore potentials raised In's by 10%, Ga's by 9% and Zn's by 4%. No value here is corrected for that. In five defects' cells with the usual potentials, a cutoff of 600 eV or four k-points moved an element's in r²SCAN by under 1% on average. No larger cell was tried, and no second code has repeated a film.", "lab_check": "Against seven measured couplings of Zn, Ga and O in crystalline oxides and hydroxides, r²SCAN's median miss was 20%, which misses our bar of 15%, LAK's 20% and HSE06's 18%. r²SCAN's were 20 to 26% too small at three Ga, 43% at the one Zn, and up to 17% too large at three O. With semicore potentials, which we tried afterwards, its median miss was 18%. We found none at In or H, or in a film.", "series": "Quadrupole couplings: oxygen vacancies in amorphous In–Ga–Zn oxide (In:Ga:Zn = 1:1:4)", "cell": {"name": "cell 5, site 97", "atoms_with_no_defect": "In12 Ga12 Zn48 O84", "side_Å": 12.55, "film's_density_g/cm³": 5.7}, "charge": "0", "metals_about_the_vacant_site_in_the_perfect_film": "GaZn2", "atoms_within_4_Å_of_the_defect_or_described_below,_by_their_numbers_in_this_cell,_xyz_in_Å": "the vacant site: 0.00 0.00 0.00; Ga 17: 0.63 1.14 -0.81; Zn 41: -1.40 -0.41 -0.93; Zn 71: 1.57 -1.07 1.20; O 130: 0.39 2.78 0.19; O 152: 2.54 0.99 -0.94; O 84: 2.08 0.78 1.84; O 148: -0.75 -1.96 -2.06; O 83: 2.21 -2.16 -0.22; Zn 48: -1.47 2.63 0.90; O 74: 0.22 1.99 -2.47; O 139: -2.85 -1.48 0.02; Zn 49: 1.26 -2.25 -1.96; Zn 56: 1.07 2.45 2.03; O 113: -2.85 1.38 1.34; O 144: -2.62 0.82 -2.09; Zn 52: -1.73 0.74 3.16; O 118: -2.29 -1.16 2.63; Ga 22: 3.53 0.97 0.61; O 136: -0.66 2.34 2.83; O 127: 1.74 -1.72 2.98; Zn 54: -2.14 -2.88 1.63; Zn 58: -1.70 2.53 -2.59", "nuclei": [{"nucleus": "¹⁷O of atom 84", "is": "the most changed O within 4 Å", "neighbours_(and_how_many_O_each_metal_has)": "Ga at 1.92 Å (4 O), Zn at 1.96 Å (4 O), Zn at 2.03 Å (3 O), Zn at 2.15 Å (5 O)", "from_the_defect_Å": 2.89, "in_the_perfect_film": "Ga at 1.89 Å (4 O), Zn at 1.95 Å (4 O), Zn at 2.12 Å (5 O), Zn at 2.17 Å (4 O)", "moved_from_there_Å": 0.14, "in_the_perfect_film_in_r²SCAN": {"C_Q_MHz": 2.54, "η": 0.74}, "C_Q_MHz": {"r²SCAN": 2.72, "LAK": 2.67, "HSE06": 2.77}, "η": {"r²SCAN": 0.48, "LAK": 0.43, "HSE06": 0.49}}, {"nucleus": "⁷¹Ga of atom 17", "is": "a metal with a share of the trapped electrons", "neighbours": "O at 1.91, 1.91 and 1.93 Å; nearest metal Zn at 2.56 Å", "from_the_defect_Å": 1.54, "in_the_perfect_film": "O at 1.83, 1.84, 1.84 and 1.87 Å; nearest metal Zn at 3.07 Å", "moved_from_there_Å": 0.34, "s_electrons_gained_in_r²SCAN": 0.1, "in_the_perfect_film_in_r²SCAN": {"C_Q_MHz": 7.9, "η": 0.57}, "C_Q_MHz": {"r²SCAN": -17.7, "LAK": -19.2, "HSE06": -18.8}, "η": {"r²SCAN": 0.47, "LAK": 0.44, "HSE06": 0.45}}, {"nucleus": "⁶⁷Zn of atom 41", "is": "a metal with a share of the trapped electrons", "neighbours": "O at 2.02, 2.04 and 2.08 Å; nearest metal Ga at 2.56 Å", "from_the_defect_Å": 1.73, "in_the_perfect_film": "O at 1.94, 2.00, 2.00 and 2.02 Å; nearest metal Zn at 3.11 Å", "moved_from_there_Å": 0.23, "s_electrons_gained_in_r²SCAN": 0.05, "in_the_perfect_film_in_r²SCAN": {"C_Q_MHz": -10.2, "η": 0.58}, "C_Q_MHz": {"r²SCAN": 12.2, "LAK": 12.6, "HSE06": 12.6}, "η": {"r²SCAN": 0.51, "LAK": 0.61, "HSE06": 0.6}}], "other_atoms_within_4_Å": {"columns": "the atom (and its neighbours), its distance from the defect in Å, C_Q in MHz in the perfect film in r²SCAN, the same here in r²SCAN, LAK and HSE06, and η here in r²SCAN", "rows": ["Zn 71 (3 O, was 4 O) 2.24 32.1 39.7 40.3 40.5 0.58", "O 130 (InGaZn2) 2.81 2.98 -2.77 -2.65 -2.88 0.91", "O 152 (Ga2Zn) 2.88 4.64 4.69 4.39 4.84 0.79", "O 148 (InZn3) 2.94 -1.95 -1.94 -1.85 -2.09 0.67", "O 83 (In2Zn2) 3.10 -1.09 1.83 1.72 1.83 0.52", "Zn 48 (4 O) 3.15 46.5 44.5 45.5 44.8 0.15", "O 74 (Ga2Zn) 3.18 4.42 3.21 3.01 3.42 0.29", "O 139 (InGaZn2) 3.21 1.53 -2.05 -2.00 -2.07 0.82", "Zn 49 (4 O) 3.24 14.2 15.4 15.8 15.8 0.94", "Zn 56 (4 O) 3.36 17.5 13.0 13.3 13.5 0.89", "O 113 (InZn3) 3.44 3.72 3.66 3.37 3.88 0.88", "O 144 (Zn4) 3.45 1.71 -1.33 -1.30 -1.32 0.93", "Zn 52 (5 O) 3.67 -20.9 -21.1 -21.5 -22.1 0.67", "O 118 (InGaZn2) 3.68 2.89 2.83 2.58 2.99 0.31", "Ga 22 (4 O) 3.71 -12.7 14.7 14.7 15.2 0.83", "O 136 (Zn4) 3.73 -2.28 -2.31 -2.17 -2.35 0.53", "O 127 (Zn4) 3.85 2.23 2.08 1.90 -2.19 0.99", "Zn 54 (5 O) 3.94 -26.9 -27.8 -28.3 -28.9 0.19", "Zn 58 (4 O) 4.00 -15.3 14.8 15.1 15.2 0.94"]}, "run_times": ["r²SCAN ground state, with core levels and field gradients, in VASP, 2 runs (155 to 156 atoms): 602 to 676 s each on 16 vCPUs (AMD EPYC).", "LAK ground state, with core levels and field gradients, in VASP (155 atoms): 715 s on 16 vCPUs (AMD EPYC).", "HSE06 ground state, with core levels and field gradients, in VASP (155 atoms): 2,869 s on 16 vCPUs (AMD EPYC)."]}